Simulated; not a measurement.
{"formula": "Sc6PS5", "space_group": "C2/m", "property": "surface energy and work function", "of": {"face": "(0 1 0)", "termination": "Sc2S2, with Sc2PS at 1.83 Å beneath it as cut"}, "method": {"name": "r²SCAN on a slab", "program": "dft", "known_error": "In our r²SCAN tests, work functions were 0.2 eV too low on average and up to 0.7 (37 faces of 16 crystals), and five elements' mean surface energies within 21% of measurement; compounds' are untested."}, "notes": ["The surface stress is rough: in our test on one face of a metal, it went from 0.8 to 1.9 N/m with the mesh and the thickness.", "The cut breaks 20.6 Sc–S (2.62 to 2.68 Å) bonds per nm², for the two new faces together.", "The slab is bare and stoichiometric. A learned potential (PET-OMat) chose its cut and starting positions, from which r²SCAN relaxed it. A reconstruction may have been missed, and no other thickness was tried."], "values": {"surface_energy_J_per_m2": 1.08, "work_function_eV": 2.83, "tensile_surface_stress_averaged_over_directions_N_per_m": 1.3, "outer_atoms_move_out_from_slab_middle_A": {"Sc": -0.19, "S": 0.07}}, "structure": {"cell": {"a": 6.404, "b": 11.103, "c": 6.416, "beta": 109.43}, "sites": [["Sc", "4i", 0.2436, 0, 0.7587], ["Sc", "8j", 0.2429, 0.162, 0.2432], ["P", "2a", 0, 0, 0], ["S", "2d", 0, 0.5, 0.5], ["S", "4g", 0, 0.3333, 0], ["S", "4h", 0, 0.1686, 0.5]], "relaxed_in": "r²SCAN", "starting_structure": "a calculated one from the Alexandria database", "slab": {"atoms": 24, "thickness_A": 11.1, "surface_cell": {"a": 6.4, "b": 6.42, "gamma": 70.6}}}, "ground_state": {"method": "r²SCAN", "program": "dft", "energy_above_hull_meV_per_atom": 1, "magnetic_order": "none"}, "run_times": {"this_property": ["The learned potential PET-OMat, first guess at the structure, which DFT may not use (12 atoms): 8 s on 4 vCPUs (AMD EPYC).", "The learned potential PET-OMat, screening and relaxations of candidate slabs, 3 runs (at most 112 atoms): from 22 s (1 face) to 4.4 min (17 faces) on 16 vCPUs (AMD EPYC), summing to 5.3 min.", "r²SCAN relaxation in a fixed cell, 3 runs (cell with vacuum, 5 steps): from 35 s (24 atoms, 36 k-points) to 1.7 min (48 atoms, 20 k-points) on 16 vCPUs (Intel Xeon), summing to 3.8 min.", "r²SCAN single point, 6 runs: from 22 s (24 atoms, 81 k-points, cell with vacuum) to 85 s (48 atoms, 40 k-points, cell with vacuum) on 16 vCPUs, summing to 5.2 min.", "Together these used 3.8 vCPU-hours.", "These runs were for 3 cuts of its faces together."]}}